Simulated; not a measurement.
{"molecule": "Ir(allyl)2", "what": "How bis(allyl)iridium ionises, takes up an electron and breaks into ions, in the gas", "formula": "C6H10Ir", "ligands": {"allyl": "allyl"}, "about": "Each species is calculated as one molecule in vacuum, in its lowest form found. Molecules are chosen to fill series, and some have never been made.", "series": ["The ions of M(allyl)2, in the gas", "The ions of IrX2, in the gas", "The ions of Ir(allyl)ₙ, in the gas", "Ions by the loss of allyl from M(allyl)2, in the gas", "Ions by the loss of X from IrX2, in the gas", "Ions by the loss of allyl from Ir(allyl)ₙ, in the gas"], "method": {"program": "PySCF 2.15.1, with density fitting. Our own code converges most of its orbitals, by direct minimisation, moves the atoms, and does some of its sums in a faster order.", "structures": "Relaxed in ωB97X-D3(BJ) and def2-TZVP (def2-SVP on C and H past 12 atoms), with core potentials beyond Kr, and with diffuse s and p functions for an anion. Differences of its forces gave the harmonic vibrations. Hirshfeld's charges and spins rest on spherical, spin-restricted Hartree–Fock atoms in their ground configurations, with fractional fillings.", "search": "A neutral's shapes, conformers and spins were searched with the learned potential OrbMol-v2, and then with DFT. Each ion was relaxed in its likely spins, first in def2-SVP, from the neutral's structure, from forms that the potential proposed and, with up to 8 atoms, from stretched and bent ones. It's the lowest form that any start reached, even if its bonds changed. Other isomers weren't searched for, and may lie lower.", "energies": "Differences of single points on those structures, with all electrons and scalar relativity (X2C), in x2c-TZVPPall with diffuse s, p and d functions (on H, x2c-TZVPall with a diffuse s). Each electronic state is the lowest found in ωB97X-D3(BJ), and the other methods start from it. Open shells are unrestricted, and so is a singlet where that was found to lower it. The main method is ωB97M-V, whose VV10 term is added after convergence, and B2GP-PLYP is a double hybrid. Each species has the spin that is lowest in ωB97M-V, unless all three other functionals put another lower. PBE0, and r²SCAN more so, tend to spread a hole or an extra electron too widely, which makes such ions too stable. An anion counts only if it holds its electron, in ωB97M-V and at its own structure, since the energy of one that doesn't depends on the basis.", "CCSD(T)": "On BHandHLYP's determinant of the same state, in x2c-QZVPPall with diffuse s to f functions (on H, x2c-TZVPPall with diffuse s and p). The empty orbitals are cut to the natural ones with fillings over about 10⁻⁴, and MP2 adds the rest. The valence is correlated, with the outer core of groups 1 to 12 and the filled d shell of groups 13 and 14. It isn't extrapolated to a complete basis.", "shared_terms": "Every method's value includes the same spin–orbit shift, from two-component X2C with Boettger's screening, in a split-valence basis, with 30% exact and 70% non-collinear Slater exchange, whose spin part is scaled where a transition metal's spin would otherwise change. In tests that scaling itself lowered a state by up to 0.14 eV (2% of an ionisation energy), and which states had it isn't recorded. The shift can also miss much of a degenerate level's lowering, which matters most in small radicals of heavy metals. Adiabatic values and thresholds are for 0 K, with the same unscaled zero-point energies. Vertical ones have none. An affinity is positive where the anion lies below the neutral.", "neutrals_whose_search_was_refined_in_PBE0-D3(BJ)_in_dft": ["Ir(allyl)2", "Ir(allyl)", "allyl"]}, "checks_against_measurements": ["On 24 measured vertical ionisation energies of transition metals' compounds (d⁰ and d¹⁰ halides and oxides, metallocenes and two carbonyls), ωB97M-V is off by a mean of 0.22 eV (2.3%), which passes the limit of 5% that was set beforehand, as do its trends. It had no case like this one, so this counts as unchecked.", "On 23 measured adiabatic ionisation energies of transition metals' compounds (small oxides, carbonyls, Cp compounds and three monofluorides), ωB97M-V is off by a mean of 0.22 eV (2.9%), which passes the limit of 5% that was set beforehand, as do its trends. It had no case like this one, so this counts as unchecked.", "On 36 measured adiabatic electron affinities of transition metals' compounds (mostly oxides and carbonyls, with only two halides), ωB97M-V is off by a mean of 0.20 eV (9.8%), which passes the limit of 12% that was set beforehand, as do its trends. It had no case like this one, so this counts as unchecked.", "On 14 measured vertical detachment energies (two thirds of them of metal halides' closed-shell anions), ωB97M-V is off by a mean of 0.13 eV (2.7%), but that is too few to judge. It gave no value for 1 more. Its mean signed error is -2.0%, and its largest is 0.22 eV. Its differences between related molecules are 17% off, and 5 of the 5 that are clearly not zero have the right sign. The other methods' mean errors are PBE0-D3(BJ) 11.1% on 14, r²SCAN-D4 15.0% on 14, B2GP-PLYP-D3(BJ) 5.4% on 14, CCSD(T) 1.2% on 14.", "On 16 measured thresholds of dissociative ionisation (of halomethanes, three hydrides and three carbonyls), ωB97M-V is off by a mean of 0.25 eV (2.1%), which passes the limit of 3% that was set beforehand, as do its trends. It had no case like this one, so this counts as unchecked.", "Vertical affinities and the other thresholds have no check of their own."], "check_of_the_search": "120 of these molecules, of up to 25 atoms, were drawn at random and calculated again from other starts, with twice the search. Of 63 main-group ones, 59 kept their ionisation energies and adiabatic affinity within 0.05 eV (about 0.5% of an ionisation energy), and in 1 a value changed by over 0.2 eV or only one search found the ion. Of 57 with a transition metal, 54 kept their ionisation energies and adiabatic affinity within 0.05 eV (about 0.5% of an ionisation energy), and in none a value changed by over 0.2 eV or only one search found the ion.", "check_in_a_second_code": "Psi4 1.11 repeated ωB97M-V's single points for 56 small molecules drawn at random, from its own first guess and with no search for the electronic state. Of 99 adiabatic ionisation energies and affinities, 88 agree within 0.02 eV (about 0.2% of an ionisation energy, or 1% of an affinity), and 9 differ by over 0.1 eV. In 8 of those Psi4's total energies are the higher, as they would be if it stopped in a higher state. The median difference is 0.3 meV. ", "doubts": ["Some of these results are doubtful; see the notes after them."], "ionisation": {"vertical_ionisation_energy": {"eV": {"ωB97M-V": 7.44, "PBE0-D3(BJ)": 7.37, "r²SCAN-D4": 7.29, "B2GP-PLYP-D3(BJ)": 7.47, "CCSD(T)": 7.35}, "agreement": "They agree on its sign, and span 0.18 eV (2% of ωB97M-V's).", "of_which_eV": {"spin–orbit": -0.09}}, "adiabatic_ionisation_energy": {"eV": {"ωB97M-V": 6.71, "PBE0-D3(BJ)": 6.69, "r²SCAN-D4": 6.74, "B2GP-PLYP-D3(BJ)": 6.58, "CCSD(T)": 6.68}, "agreement": "They agree on its sign, and span 0.16 eV (2% of ωB97M-V's).", "of_which_eV": {"zero-point": 0.01, "spin–orbit": 0.08}}, "the_ion's_relaxation_from_the_neutral's_structure_in_ωB97M-V_eV": -0.92, "the_orbital_that_is_emptied_in_ωB97M-V": {"percent_on": {"Ir 5d": 54, "C 2p": 39}, "rms_radius_Å": 1.7, "note": "One of the two states is a broken-symmetry singlet, which can make this orbital too local.", "without_that_electron_it_is_a": "singlet"}}, "attachment": {"vertical_electron_affinity": {"eV": {"ωB97M-V": 1.04, "PBE0-D3(BJ)": 1.03, "r²SCAN-D4": 1.0, "B2GP-PLYP-D3(BJ)": 1.3, "CCSD(T)": 1.22}, "agreement": "They agree on its sign, and span 0.30 eV (29% of ωB97M-V's).", "of_which_eV": {"spin–orbit": -0.13}}, "adiabatic_electron_affinity": {"eV": {"ωB97M-V": 1.29, "PBE0-D3(BJ)": 1.29, "r²SCAN-D4": 1.27, "B2GP-PLYP-D3(BJ)": 1.54, "CCSD(T)": 1.48}, "agreement": "They agree on its sign, and span 0.27 eV (21% of ωB97M-V's).", "of_which_eV": {"zero-point": 0.09, "spin–orbit": -0.14}}, "anion's_vertical_detachment_energy": {"eV": {"ωB97M-V": 1.39, "PBE0-D3(BJ)": 1.41, "r²SCAN-D4": 1.4, "B2GP-PLYP-D3(BJ)": 1.69, "CCSD(T)": 1.62}, "agreement": "They agree on its sign, and span 0.30 eV (22% of ωB97M-V's).", "of_which_eV": {"spin–orbit": -0.21}}, "the_ion's_relaxation_from_the_neutral's_structure_in_ωB97M-V_eV": -0.18, "the_extra_electron's_orbital_in_the_relaxed_anion_in_ωB97M-V": {"percent_on": {"Ir 5d": 88, "C 2p": 8}, "rms_radius_Å": 1.3, "without_that_electron_it_is_a": "doublet"}}, "breaking": {"a_threshold_is": "The least energy that an electron has to bring, for two parts at rest in their lowest forms. An ion can appear later than that, since no barrier or rate of breaking is calculated, and attachment happens only at the molecule's resonances, which aren't calculated either. A negative threshold means that the step gives out energy. To break a bond into neutrals or an ion pair, an electron usually has to excite the molecule first, which can take several eV more than the energy given. Only the breaks that are listed were calculated, and another, such as one within a ligand or the loss of H2 or HX, may need less.", "breaks": [{"parts": [{"species": "Ir(allyl)", "name": "(allyl)iridium", "spins": {"Ir(allyl)": "singlet", "Ir(allyl)⁺": "doublet", "Ir(allyl)⁻": "doublet"}, "in_ωB97M-V_eV": {"adiabatic ionisation energy": 6.85, "adiabatic electron affinity": 0.65}}, {"species": "allyl", "name": "allyl radical", "spins": {"allyl": "doublet", "allyl⁺": "singlet", "allyl⁻": "singlet"}, "in_ωB97M-V_eV": {"adiabatic ionisation energy": 8.01, "adiabatic electron affinity": 0.49}}], "thresholds": [{"bond dissociation energy at 0 K": "Ir(allyl)2 → Ir(allyl) + allyl", "eV": {"ωB97M-V": 3.68, "PBE0-D3(BJ)": 3.64, "r²SCAN-D4": 3.62, "B2GP-PLYP-D3(BJ)": 3.59, "CCSD(T)": 3.55}, "agreement": "They agree on its sign, and span 0.13 eV (4% of ωB97M-V's).", "of_which_eV": {"zero-point": -0.15, "spin–orbit": 0.09}}, {"dissociative ionisation": "e⁻ + Ir(allyl)2 → Ir(allyl)⁺ + allyl + 2 e⁻", "eV": {"ωB97M-V": 10.54, "PBE0-D3(BJ)": 10.57, "r²SCAN-D4": 10.63, "B2GP-PLYP-D3(BJ)": 10.69, "CCSD(T)": 10.67}, "agreement": "They agree on its sign, and span 0.15 eV (1% of ωB97M-V's).", "of_which_eV": {"zero-point": -0.13, "spin–orbit": -0.1}, "dissociation_energy_of_Ir(allyl)2⁺_into_these_in_ωB97M-V_eV": 3.83}, {"dissociative ionisation": "e⁻ + Ir(allyl)2 → Ir(allyl) + allyl⁺ + 2 e⁻", "eV": {"ωB97M-V": 11.7, "PBE0-D3(BJ)": 11.82, "r²SCAN-D4": 11.93, "B2GP-PLYP-D3(BJ)": 11.56, "CCSD(T)": 11.64}, "agreement": "They agree on its sign, and span 0.37 eV (3% of ωB97M-V's).", "of_which_eV": {"zero-point": -0.09, "spin–orbit": 0.09}, "dissociation_energy_of_Ir(allyl)2⁺_into_these_in_ωB97M-V_eV": 4.99}, {"dissociative attachment": "e⁻ + Ir(allyl)2 → Ir(allyl)⁻ + allyl", "eV": {"ωB97M-V": 3.03, "PBE0-D3(BJ)": 2.89, "r²SCAN-D4": 2.77, "B2GP-PLYP-D3(BJ)": 2.86, "CCSD(T)": 2.75}, "agreement": "They agree on its sign, and span 0.28 eV (9% of ωB97M-V's).", "of_which_eV": {"zero-point": -0.19, "spin–orbit": 0.04}, "dissociation_energy_of_Ir(allyl)2⁻_into_these_in_ωB97M-V_eV": 4.33}, {"dissociative attachment": "e⁻ + Ir(allyl)2 → Ir(allyl) + allyl⁻", "eV": {"ωB97M-V": 3.2, "PBE0-D3(BJ)": 3.23, "r²SCAN-D4": 3.29, "B2GP-PLYP-D3(BJ)": 3.12, "CCSD(T)": 3.07}, "agreement": "They agree on its sign, and span 0.22 eV (7% of ωB97M-V's).", "of_which_eV": {"zero-point": -0.23, "spin–orbit": 0.09}, "dissociation_energy_of_Ir(allyl)2⁻_into_these_in_ωB97M-V_eV": 4.49}, {"ion pair": "e⁻ + Ir(allyl)2 → Ir(allyl)⁺ + allyl⁻ + e⁻", "eV": {"ωB97M-V": 10.05, "PBE0-D3(BJ)": 10.17, "r²SCAN-D4": 10.29, "B2GP-PLYP-D3(BJ)": 10.23, "CCSD(T)": 10.19}, "agreement": "They agree on its sign, and span 0.24 eV (2% of ωB97M-V's).", "of_which_eV": {"zero-point": -0.21, "spin–orbit": -0.1}}]}], "notes": ["In ωB97M-V the lowest dissociative ionisation here is e⁻ + Ir(allyl)2 → Ir(allyl)⁺ + allyl + 2 e⁻, at 10.54 eV. It's the lowest in the other methods too.", "In ωB97M-V the lowest dissociative attachment here is e⁻ + Ir(allyl)2 → Ir(allyl)⁻ + allyl, at 3.03 eV. It's the lowest in the other methods too."]}, "structures": [{"species": "Ir(allyl)2", "spin": "doublet", "⟨S²⟩_in_ωB97M-V": 0.75, "in_ωB97X-D3(BJ)": {"parts": [{"part": "Ir", "count": 1, "Hirshfeld_charge_e": 0.15, "Hirshfeld_spin": 0.83}, {"part": "allyl", "count": 2, "distances_Å": {"Ir–C": [2.1, 2.144, 2.144]}, "Hirshfeld_charge_e": -0.08, "Hirshfeld_spin": 0.09}], "angles_degrees": {"allyl–Ir–allyl": [162]}, "zero_point_energy_eV": 3.89, "atoms_Å": "Ir 0.000 0.000 0.000; C 0.162 -2.058 -0.578; C 1.450 -1.449 -0.455; C 1.799 -0.851 0.797; H -0.241 -2.659 0.246; H -0.167 -2.376 -1.573; H 2.047 -1.238 -1.350; H 2.715 -0.254 0.848; H 1.531 -1.350 1.736; C -0.474 1.571 1.380; C -1.379 1.560 0.272; C -2.113 0.361 0.009; H -0.761 1.096 2.325; H 0.199 2.427 1.489; H -1.332 2.353 -0.484; H -2.535 -0.216 0.841; H -2.686 0.299 -0.921"}}, {"species": "Ir(allyl)2⁺", "spin": "singlet", "spins_relaxed": ["singlet", "triplet"], "starts_relaxed": {"by the learned potential": 34, "by DFT": 3}, "in_ωB97X-D3(BJ)": {"parts": [{"part": "Ir", "count": 1, "Hirshfeld_charge_e": 0.35}, {"part": "allyl", "count": 2, "distances_Å": {"Ir–C": [2.053, 2.159, 2.176]}, "Hirshfeld_charge_e": 0.33}], "angles_degrees": {"allyl–Ir–allyl": [139]}, "zero_point_energy_eV": 3.904, "atoms_Å": "Ir 0.000 0.000 0.000; C -0.406 0.528 -1.942; C -1.616 -0.093 -1.455; C -2.101 0.430 -0.250; H 0.149 0.037 -2.748; H -0.356 1.628 -1.971; H -1.938 -1.076 -1.814; H -2.013 1.516 -0.062; H -2.876 -0.089 0.322; C 0.744 -1.909 -0.127; C 1.894 -1.044 -0.246; C 2.017 -0.085 0.767; H 0.539 -2.377 0.848; H 0.461 -2.529 -0.984; H 2.430 -0.934 -1.195; H 1.729 -0.357 1.799; H 2.714 0.752 0.673"}}, {"species": "Ir(allyl)2⁻", "spin": "singlet", "spins_relaxed": ["singlet", "triplet"], "starts_relaxed": {"by the learned potential": 30, "by DFT": 3}, "in_ωB97X-D3(BJ)": {"parts": [{"part": "Ir", "count": 1, "Hirshfeld_charge_e": -0.05}, {"part": "allyl", "count": 2, "distances_Å": {"Ir–C": [2.065, 2.151, 2.152]}, "Hirshfeld_charge_e": -0.48}], "angles_degrees": {"allyl–Ir–allyl": [179]}, "zero_point_energy_eV": 3.802, "atoms_Å": "Ir 0.000 0.000 0.000; C 2.062 -0.374 -0.486; C 1.400 -1.516 0.088; C 0.230 -2.070 -0.541; H 2.201 -0.305 -1.575; H 2.882 0.069 0.094; H 1.668 -1.839 1.102; H -0.293 -2.870 -0.002; H 0.186 -2.170 -1.636; C -2.106 0.436 0.037; C -1.316 1.398 0.759; C -0.274 2.132 0.092; H -2.452 0.660 -0.984; H -2.812 -0.168 0.620; H -1.377 1.427 1.856; H -0.436 2.525 -0.922; H 0.363 2.770 0.717"}}], "notes_on_the_results": {"doubts": ["In ωB97M-V, Ir(allyl)2⁺ at the neutral's structure is a mixture of spins (⟨S²⟩ is 0.37, against 0.00 for a pure singlet), and no energy is corrected for that."]}, "run_times": ["ωB97X-D3(BJ) relaxations of a neutral species, with its vibrations, and its single points in four functionals and with spin–orbit coupling, and its ions at that structure, its Hartree–Fock orbitals and its dipole in small fields, in PySCF (17 atoms): 1,605 s on 8 vCPUs (AMD EPYC).", "CCSD(T) in a quadruple-zeta basis, in PySCF, 6 runs (17 atoms): 758 to 6,786 s each on 32 vCPUs (AMD EPYC).", "search over the ions' shapes, conformers and spins, with the learned potential OrbMol-v2, 3 runs (8 to 17 atoms): 38 to 162 s each on 4 vCPUs (AMD EPYC).", "ωB97X-D3(BJ) relaxations of a cation, with its vibrations, and its single points in four functionals and with spin–orbit coupling, in PySCF (17 atoms): 532 s on 8 vCPUs (AMD EPYC).", "ωB97X-D3(BJ) relaxations of an anion, with its vibrations, and its single points in four functionals and with spin–orbit coupling, in PySCF (17 atoms): 753 s on 8 vCPUs (AMD EPYC).", "ωB97X-D3(BJ) relaxations of a neutral species, with its vibrations, and its single points in four functionals and with spin–orbit coupling, and its ions at that structure, its Hartree–Fock orbitals and its dipole in small fields, in PySCF, 2 runs (8 to 9 atoms): 275 to 764 s each on 4 vCPUs (AMD EPYC).", "CCSD(T) in a quadruple-zeta basis, in PySCF, 6 runs (9 atoms): 155 to 751 s each on 16 vCPUs (AMD EPYC, Intel Xeon).", "ωB97X-D3(BJ) relaxations of a cation, with its vibrations, and its single points in four functionals and with spin–orbit coupling, in PySCF, 2 runs (8 to 9 atoms): 130 to 554 s each on 4 vCPUs (AMD EPYC).", "ωB97X-D3(BJ) relaxations of an anion, with its vibrations, and its single points in four functionals and with spin–orbit coupling, in PySCF, 2 runs (8 to 9 atoms): 205 to 911 s each on 4 vCPUs (AMD EPYC).", "CCSD(T) in a quadruple-zeta basis, in PySCF, 3 runs (8 atoms): 22 to 119 s each on 4 vCPUs (AMD EPYC).", "a repeat of two charges' ωB97M-V single points, for the orbital between them, in PySCF (17 atoms): 235 s on 8 vCPUs (Intel Xeon)."]}